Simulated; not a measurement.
{"formula": "HoCo3Cu2", "space_group": "P6/mmm", "property": "surface energy and work function", "of": {"face": "(0 0 0 1)", "terminations": ["HoCu2, with 3 Co at 2.05 Å beneath it as cut", "3 Co, with HoCu2 at 2.05 Å beneath it as cut"]}, "method": {"name": "r²SCAN on a slab", "program": "our DFT code", "known_error": "In our r²SCAN tests on four faces of Fe and Ni, work functions were 0.25 to 1.0 eV too low, and Fe's mean surface energy matched measurement; other magnets' are untested."}, "notes": ["The slab was started in the crystal's magnetic order, and no other was tried at the face.", "The surface stress is rough: in our test on one face of a metal, it went from 0.8 to 1.9 N/m with the mesh and the thickness.", "The moments are sizes, for each element's outermost atoms, however deep those lie. Each is within a sphere whose radius is about 0.4 of its atom's shortest bond, so a change in that bond at the face changes the value by that alone.", "The cut breaks 29.5 Co–Cu (2.48 Å) and 29.5 Ho–Co (3.17 Å) bonds per nm², for the two new faces together.", "The slab's two sides differ, so its energy and stress are their means, and any pair of numbers is in the order of the terminations.", "The slab is bare and stoichiometric. A learned potential (PET-OMat) chose its cut and starting positions, from which r²SCAN relaxed it, with its middle held. A reconstruction may have been missed, and no other thickness was tried.", "The remaining notes are on the crystal's structure and ground state.", "Ho is calculated as trivalent, with its 4f electrons held in the core, so their moment and levels are left out. Its PAW file is pslibrary's, regenerated with an added f projector that was set by agreement with VASP.", "r²SCAN puts the magnetic metals Cr, Fe and Co too low in energy beside many of their compounds, so one that has been made can seem unstable, most of all where that element is among its competing phases.", "r²SCAN can give a metal moments that are too large, or that the real one lacks, and can choose the wrong order."], "structure": {"cell": {"a": 4.844, "c": 4.105}, "sites": [["Ho", "1a", 0, 0, 0], ["Co", "3g", 0.5, 0, 0.5], ["Cu", "2c", "1/3", "2/3", 0]], "relaxed_in": "r²SCAN", "starting_structure": "a calculated one from the Materials Project", "slab": {"atoms": 24, "thickness_A": 16.4, "surface_cell": {"a": 4.84, "b": 4.84, "gamma": 120.0}}}, "values": {"mean_surface_energy_J_per_m2": 2.02, "work_function_eV": [4.27, 4.68], "mean_tensile_surface_stress_averaged_over_directions_N_per_m": 0.7, "outer_atoms_move_out_from_slab_middle_A": [{"Ho": -0.41, "Cu": 0.04}, {"Co": -0.01}], "moment_within_spheres_of_topmost_atoms_μB": [{"Co": 1.7}, {"Co": 1.91}], "their_moment_within_spheres_in_the_crystal_μB": [{"Co": 1.73}, {"Co": 1.73}]}, "ground_state": {"method": "r²SCAN", "program": "our DFT code", "energy_above_hull_meV_per_atom": 46, "magnetic_order_without_4f_moments": "antiferromagnetic"}, "run_times": {"this_property": ["The learned potential PET-OMat, first guess at the structure, which DFT may not use (12 atoms): 11 s on 4 vCPUs (AMD EPYC).", "The learned potential PET-OMat, screening and relaxations of candidate slabs, 3 runs (at most 96 atoms): from 39 s (1 face) to 4.5 min (12 faces) on 16 vCPUs, summing to 7.2 min.", "Our DFT code, r²SCAN relaxation in a fixed cell, 5 runs (spin-polarised, cell with vacuum): from 41 s (24 atoms, 64 k-points, 4 steps) to 9.0 min (48 atoms, 32 k-points, 5 steps) on 16 vCPUs (AMD EPYC), summing to 27 min.", "Our DFT code, r²SCAN single point, 8 runs (spin-polarised): from 30 s (12 atoms, 1,152 k-points) to 8.6 min (48 atoms, 60 k-points, cell with vacuum) on 16 vCPUs (AMD EPYC), summing to 32 min.", "Together these used 17 vCPU-hours.", "These runs were for 5 cuts of its faces together."]}}